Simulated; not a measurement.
{"formula": "LaAg6Zn6", "space_group": "Immm", "property": "electric field gradients and quadrupole couplings", "method": {"name": "r²SCAN", "program": "dft", "known_error": "In our tests on 74 crystals, 83 quadrupole couplings of various elements lay typically 10% from the measured ones, and within 25% four times in five, though small ones can be far off."}, "notes": ["The gradients are for atoms at rest. Vzz is the tensor's principal value of largest size. A coupling is the size of eQVzz/h, for the isotope's tabulated quadrupole moment Q (Stone, IAEA, INDC(NDS)-0833, 2021). A site's number counts its element's sites in the structure's order."], "caution": "Some of these results are doubtful; see the notes after them.", "values": {"sites": {"La": {"Vzz_1e21_V_per_m2": 3.53, "asymmetry": 0.6, "Vzz_axis": "along a", "isotope": "139La", "quadrupole_coupling_size_MHz": 17.6, "highest_NQR_line_MHz": 3.63}, "Ag1": {"Vzz_1e21_V_per_m2": 3.04, "asymmetry": 0.5}, "Ag2": {"Vzz_1e21_V_per_m2": -2.43, "asymmetry": 0.09}, "Ag3": {"Vzz_1e21_V_per_m2": -5.36, "asymmetry": 0.03}, "Zn1": {"Vzz_1e21_V_per_m2": -1.11, "asymmetry": 0.63, "isotope": "67Zn", "quadrupole_coupling_size_MHz": 3.28, "highest_NQR_line_MHz": 0.923}, "Zn2": {"Vzz_1e21_V_per_m2": 1.32, "asymmetry": 0.73, "isotope": "67Zn", "quadrupole_coupling_size_MHz": 3.88, "highest_NQR_line_MHz": 1.07}}}, "structure": {"cell": {"a": 5.117, "b": 9.364, "c": 9.311}, "sites": [["La", "2a", 0, 0, 0], ["Ag", "4g", 0, 0.3489, 0], ["Ag", "4i", 0, 0, 0.3523], ["Ag", "4j", 0.5, 0, 0.2098], ["Zn", "4h", 0, 0.2704, 0.5], ["Zn", "8k", 0.25, 0.25, 0.25]], "relaxed_in": "r²SCAN", "starting_structure": "a calculated one from the Alexandria database"}, "ground_state": {"method": "r²SCAN", "program": "dft", "energy_above_hull_meV_per_atom": 9, "magnetic_order": "none"}, "notes_on_the_results": {"notes": ["At La, a coarser mesh of k-points changes the gradient by 7%.", "At Ag1, Ag2, Ag3, Zn1 and Zn2, a coarser mesh of k-points may change the gradient by up to a quarter, or by 0.04 × 10²¹ V/m² where it is small."]}, "run_times": {"this_property": ["r²SCAN single point with electric field gradients, 2 runs (13 atoms): 20 s (384 k-points) and 29 s (1,029 k-points) on 16 vCPUs (AMD EPYC)."]}}